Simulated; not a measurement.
{"formula": "LaScS3", "space_group": "Pnma", "property": "refractive index and optical absorption", "method": {"name": "r²SCAN by independent particles, moved to HSE06's gap, without excitons, local fields, phonons or spin–orbit coupling", "program": "dft", "known_error": "In our tests on 54 crystals with direct gaps over 1.2 eV, it missed the refractive index measured below the gap by 3% on average, while Abbe numbers were about a quarter too high, and absorption near the edge was often only half the measured."}, "notes": ["r²SCAN misplaces the f levels of La, so the transitions from or to them are unreliable.", "The onsets share the error of HSE06's gap. In our tests on 150 semiconductors to which it gave 1 to 4 eV, HSE06 missed the measured gap by 0.3 eV on average, and was up to about 1 eV too narrow in ionic ones.", "The remaining notes are on the crystal's structure and ground state.", "The gap in r²SCAN is typically 20 to 30% too narrow, by our tests."], "values": {"refractive_index_at_long_wavelengths": 2.58, "electronic_permittivity": 6.64, "refractive_index_at_589_nm": 2.77, "refractive_index_at_589_nm_by_polarisation": {"along a": 2.8, "along b": 2.75, "along c": 2.75}, "birefringence_at_long_wavelengths": 0.043, "birefringence_at_589_nm": 0.058, "abbe_number": 10, "onset_of_direct_absorption_at_1_per_μm_eV": 2.96, "onset_above_band_gap_eV": 0.17, "onset_of_direct_absorption_at_10_per_μm_eV": 3.34, "direct_absorption_at_589_nm_per_μm": 0, "efficiency_of_an_ideal_solar_cell_0.5_μm_thick_by_direct_absorption_percent": 5.2}, "structure": {"cell": {"a": 7.205, "b": 9.639, "c": 6.588}, "sites": [["La", "4c", 0.0929, 0.25, 0.4677], ["Sc", "4a", 0, 0, 0], ["S", "4c", 0.468, 0.25, 0.6172], ["S", "8d", 0.1897, 0.558, 0.6825]], "relaxed_in": "r²SCAN", "starting_structure": "a calculated one from the Materials Project"}, "ground_state": {"method": "r²SCAN", "program": "dft", "energy_above_hull_meV_per_atom": 0, "magnetic_order": "none"}, "notes_on_the_results": {"notes": ["Every transition is moved up by 0.73 eV, which makes the least direct gap 2.79 eV, as in HSE06. That is also its band gap.", "The transition across r²SCAN's least direct gap, at Γ, is weak: its Kane energy 2|p|²/m is 0.34 eV, as a mean over polarisations (1.0 along a, 0.00 along b and 0.00 along c). The first transition at that point whose mean Kane energy is 1 eV or more lies 0.35 eV higher.", "Some polarisation reaches 1 per μm at 2.86 eV, and at 3.01 eV all of them do, a spread of 0.15 eV. By axis, it is first reached at 2.86 eV along a, 3.01 eV along b and 2.97 eV along c.", "Up to 10 eV, the mean ε₂, smoothed, has peaks of 10 at 4.6 eV and 8.0 at 6.6 eV.", "Sunlight (AM1.5G) offers 3.2 mA/cm² above the band gap of 2.79 eV, of which a film 500 nm thick on a mirror, with no reflection at its front, absorbs 2.3. With only the radiative loss of a perfect absorber with that gap, a film's efficiency would be 5.2%."]}, "run_times": {"this_property": ["HSE06 single point with band energies (20 atoms, 24 k-points, bands at 3 k-points): 34 s on 16 vCPUs (AMD EPYC).", "r²SCAN single point with independent-particle optics, 2 runs (20 atoms, 36 k-points): 27 s (1 k-point for the optics, 102 empty bands) and 13 min (153 empty bands) on 4 vCPUs (AMD EPYC).", "Together these used 61 vCPU-minutes."]}}